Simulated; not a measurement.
{"formula": "AlSiP3", "space_group": "Pnma", "property": "dielectric response", "method": {"name": "r²SCAN perturbation theory, at 0 K", "program": "dft", "known_error": "In our tests against measurements, in r²SCAN, electronic permittivities of main-group and closed-shell compounds were typically 4% too high (65 crystals), and static ones under 20 were 4% off (85, mostly measured at room temperature)."}, "notes": ["In our tests on crystals that have gaps under 1.5 eV and no Pb or Bi, the electronic permittivity was up to 40% off.", "The indices and the reflectance, at normal incidence, hold well below the gap and above the vibrations, and the polarisability is by Clausius and Mossotti's relation. A single permittivity is a mean over directions, and the single index and the reflectance follow from the mean electronic permittivity. The principal indices are listed lowest first, and the birefringence is their spread.", "Tensors have x along a and y in the plane of a and b, and a Born tensor is that of the atom at its site's listed position, with a row for each direction of the field. An element's sites are numbered in the structure's order.", "The listed frequencies are harmonic, at Γ and transverse, with each degenerate set given once. Stability away from Γ wasn't calculated."], "caution": "Some of these results are doubtful; see the notes after them.", "structure": {"cell": {"a": 5.886, "b": 9.886, "c": 6.114}, "sites": [["Al", "4a", 0, 0, 0], ["Si", "4c", 0.0001, 0.25, 0.4378], ["P", "4c", 0.1136, 0.25, 0.0878], ["P", "8d", 0.1101, 0.0588, 0.6068]], "relaxed_in": "r²SCAN", "starting_structure": "a measured one from the Crystallography Open Database"}, "values": {"static_permittivity": 17.4, "electronic_permittivity": 12.0, "ionic_permittivity": 5.44, "refractive_index": 3.46, "principal_refractive_indices": [3.4, 3.455, 3.521], "birefringence": 0.121, "reflectance_below_the_gap": 0.304, "electronic_polarisability_Å3_per_formula_unit": 16.7, "static_permittivity_tensor": [[14.7, 0, 0], [0, 21.9, 0], [0, 0, 15.6]], "electronic_permittivity_tensor": [[11.9, 0, 0], [0, 12.4, 0], [0, 0, 11.6]], "born_charges_e": [{"site": "Al", "mean": 3.27, "tensor": [[3.06, 0.5, 0.43], [0.54, 3.41, 0.08], [-0.25, 0.19, 3.34]]}, {"site": "Si", "mean": 2.2, "tensor": [[1.94, 0, -0.34], [0, 2.92, 0], [0.24, 0, 1.76]]}, {"site": "P1", "mean": -2.27, "tensor": [[-2.13, 0, 0.18], [0, -2.92, 0], [0.28, 0, -1.77]]}, {"site": "P2", "mean": -1.6, "tensor": [[-1.43, 0.21, 0.32], [0.09, -1.7, 0.41], [0.13, 0.49, -1.66]]}], "infrared_active_frequencies_cm-1": [122, 154, 174, 176, 182, 183, 194, 211, 218, 222, 252, 265, 285, 302, 314, 346, 359, 394, 396, 401, 436, 457, 477, 483, 484], "permittivity_that_each_adds": [0.18, 0.0, 1.21, 0.12, 0.11, 0.01, 0.06, 0.07, 0.03, 0.01, 0.33, 1.14, 0.01, 0.15, 0.41, 0.05, 0.19, 0.04, 0.0, 0.35, 0.01, 0.29, 0.07, 0.38, 0.23], "other_optical_frequencies_cm-1": [121, 140, 154, 156, 161, 199, 200, 229, 239, 252, 262, 262, 289, 303, 304, 315, 324, 328, 342, 368, 385, 445, 463, 467, 469, 474, 484, 487, 496, 497, 501, 514], "highest_polar_longitudinal_frequency_cm-1": 508}, "ground_state": {"method": "r²SCAN", "program": "dft", "energy_above_hull_meV_per_atom": 12, "magnetic_order": "none"}, "notes_on_the_results": {"notes": ["The k-mesh may be coarse for the vibrations. It wasn't refined further, since a small error in their forces would change the static permittivity by under 4%.", "Of the 5.44 that the ions add to the mean permittivity, 1.21 comes from the vibration at 174 cm⁻¹ (kinetic energy 56% Al and 39% P) and 1.14 from that at 265 cm⁻¹ (74% P and 25% Al). The lowest vibration that adds 0.1 or more is at 122 cm⁻¹ (63% P and 36% Al), and adds 0.18. The polar vibrations' mean frequency, weighted by what each adds and taken over inverse squares, is 234 cm⁻¹.", "The lowest optical vibration's kinetic energy is 67% P and 27% Al, and the highest one's 52% Si and 48% P.", "The structure's symmetry forbids piezoelectricity.", "The remaining notes are on the crystal's structure and ground state.", "At its size, the gap in r²SCAN is typically 20 to 40% too narrow, by our tests, and can be under half the real one."]}, "run_times": {"this_property": ["r²SCAN DFPT Γ-point phonons, permittivity and Born charges with their ground state (20 atoms, 48 k-points, 280-point k-mesh for the density and further k-points of its own for the field's response): 88 s on 16 vCPUs (AMD EPYC)."]}}